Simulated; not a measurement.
{"formula": "Ba2Ag3Zn2", "space_group": "C2/m", "property": "optical response and colour of a metal", "method": {"name": "r²SCAN", "program": "dft", "known_error": "In our tests on 21 metals, its reflectance near 633 nm missed the measured one by 4 percentage points in the median, but by 19 to 28 in copper, TiN and AuAl₂, and in an earlier test by 38 in VN."}, "notes": ["The spectrum is that of independent particles, without local fields or spin–orbit coupling. The free electrons' damping isn't calculated, but taken as 0.1 eV. The transitions between bands are smeared by 0.1 eV, and their lifetimes, which would smooth peaks and dips, are left out.", "A reflectance is a flat surface's at normal incidence, and the colour is that of its mirror reflection in daylight. They and ε are means over polarisations. The film is free-standing and has that mean ε, and the sunlight is AM1.5G. The sphere is far smaller than the wavelength, and a value for a range is a mean over photon energy.", "r²SCAN puts the filled d bands of Ag too high, so any transitions from them begin too low, in a true metal by some tenths of an eV.", "The lowest plasmon is taken as the first energy at which ε₁ rises through zero with an ε₂ under 2, or under 5 if that zero is sharp. The strongest peak of energy loss can lie far higher."], "values": {"unscreened_plasma_energy_of_free_electrons_eV": 3.39, "least_unscreened_plasma_energy_over_polarisations_eV": 2.99, "polarisation_of_plasmon_and_onset": "in the direction in which the crystal conducts best", "lowest_plasmon_eV": 7.38, "interband_onset_eV": null, "reflectance_percent": {"450 nm": 59, "550 nm": 59, "633 nm": 60, "650 nm": 61}, "permittivity_at_633_nm": {"ε1": -7.5, "ε2": 14}, "interband_ε2": {"0.5 eV": 63, "0.75 eV": 42, "1 eV": 33, "1.25 eV": 27, "1.5 eV": 19, "2 eV": 13, "3 eV": 6.0, "5 eV": 3.6}, "plasmonic_quality_−ε1/ε2_at_633_nm": 0.55, "colour_CIELAB": {"L*": 82, "a*": 1, "b*": 0, "C*": 1}, "sunlight_absorbed_by_an_opaque_piece_percent": 36, "daylight_through_a_10_nm_film_percent": 34, "width_of_hyperbolic_range_eV": 0.0, "absorption_of_a_small_sphere_in_water_um2_per_um3": {"400 to 700 nm": 26, "700 to 1350 nm": 5.9}, "mean_interband_ε2_from_800_to_2500_nm": 34}, "structure": {"cell": {"a": 11.001, "b": 4.9, "c": 7.157, "beta": 104.46}, "sites": [["Ba", "4i", 0.3651, 0, 0.2114], ["Ag", "2a", 0, 0, 0], ["Ag", "4i", 0.0997, 0, 0.3989], ["Zn", "4i", 0.3188, 0, 0.6733]], "relaxed_in": "r²SCAN", "starting_structure": "a calculated one from the Alexandria database"}, "ground_state": {"method": "r²SCAN", "program": "dft", "energy_above_hull_meV_per_atom": 112, "magnetic_order": "none"}, "notes_on_the_results": {"notes": ["The free electrons' plasma energy is 3.39 eV (3.8 at 39° from c, 3.3 along b and 3.0 at 25° from a). The plasmon is given for light polarised in the direction in which the crystal conducts best. With the transitions between bands, the lowest plasmon lies at 7.38 eV, where that polarisation's ε₁ rises through zero and ε₂, with the free electrons' part, is 1.4.", "For light polarised in the direction in which the crystal conducts best, the ε₂ of the transitions between bands is already over 1 at 0.3 eV, the lowest energy that is looked at, so no onset is given. A clear window, in which it stays under 1 just above the plasmon, is looked for only where the plasmon lies under 5 eV.", "At 633 nm, by axis, ε is −10 + 15i along b, −10 + 14i at 34° from c and −2.2 + 13i at 20° from a. Depending on the polarisation, the reflectance runs from 50 to 66%, a contrast of 16 points.", "Between 0.5 and 5 eV, a small sphere of it in water absorbs with its most prominent peak at 3.52 eV, where its cross-section for each volume is 95 μm² per μm³ and ε is −2.9 + 2.7i for the polarisation that absorbs most. The sphere's plasmon needs ε₁ near −3.5 and a small ε₂.", "From 4.52 eV to 5.15 eV, ε₁ is negative for one polarisation and positive for another, and that is the widest of several such stretches. But to count as hyperbolic it has to be larger in size than ε₂ in both, and no such range is 0.05 eV wide. Within that stretch it comes nearest at 4.72 eV, where ε is −0.99 + 3.5i nearly perpendicular to the bc plane and 0.30 + 3.5i along b."]}, "run_times": {"this_property": ["r²SCAN single point with independent-particle optics (7 atoms, 360 k-points, 180-point k-mesh for the optics, 113 bands, k·p interpolation between the k-points): 3.4 min on 4 vCPUs (Intel Xeon)."]}}